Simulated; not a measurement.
{"material": "amorphous SiO₂/largely crystalline HfO₂ with an oxide layer of Tc", "family": "dipole layers between amorphous silica and largely crystalline hafnia", "design": {"dopant": "Tc", "codopant": null, "share": 50}, "added_cations_1e14_per_cm2": {"Tc": 7.26}, "method": "Learned potentials made this structure. NEP89 quenched the two films, and PET-MAD relaxed them, and then, with every mass set to 25 u, melted the middle of the stack at 5000 K, held it at 3200 K for 4.5 ps, cooled it to 1400 K in 9 ps and then to 100 K, and relaxed it. r²SCAN at 500 eV (PAW, Γ point, dipole correction) then relaxed it for up to 12 steps, towards 0.12 eV/Å. Atoms tagged 0 stayed where the potentials put them, and those tagged 2 moved as one body. The undoped stacks' and crystalline oxides' values were calculated beforehand in the DFT code, with the same PAW files. A threshold shift is the vacuum step of a blank, which is the same stack with a layer of HfO₂, less this stack's. In trials with Tc alone, no chain of bonds joined the silica to the hafnia in 8 of 11 cells. The shift of such a cell is that of two separate faces with the oxide between them, and not of a bonded gate stack.", "check_against_measurements": "This method missed its check: for six elements, differences between mean shifts were 0.32 V off, where 0.25 was allowed and predicting no change gives 0.44. That supports a large change's direction, and not its size. The other quantities are unchecked. No measured shift was compared for Tc.", "limits": "There is no silicon channel, gate metal or fixed charge, and the layer was put at the interface by hand. The potentials have no explicit long-range electrostatics. PET-MAD's energies favour large dipoles more than r²SCAN's do, so it probably exaggerates differences between layers. The slab's free faces can set its gap. The melt's height is fixed by an assumed volume for each oxide, which the added thickness mostly repeats.", "note": "This is one small glass. Its step scatters from glass to glass by 0.6 to 1.2 V, depending on the layer, so only the mean of many is a prediction. A state's shares are as the DFT code divides it among the atoms, and another division would give other shares.", "zero_of_the_shifts": "The blank only adds HfO₂ to HfO₂, which should shift nothing, yet its vacuum step lies 0.26 ± 0.05 V from that of the stack with no layer, for an unknown cause. So the zero of these shifts is unsure by about that much, and those from the blank were mostly more negative than the measured ones.", "r2SCAN": {"vacuum_step_hafnia_less_silica_eV": -0.976, "slab_gap_eV": 1.225, "highest_filled_state_shares": {"Si": 0.03, "O": 0.95, "Hf": 0.01, "Tc": 0.01}, "lowest_empty_state_shares": {"Si": 0.01, "O": 0.49, "Hf": 0.0, "Tc": 0.49}, "threshold_shift_V": -0.265, "largest_force_left_eV_per_angstrom": 1.263, "dopants": {"Tc": {"effective_coordination_number": 3.89, "oxygen_bond_angstrom": 1.72, "share_of_its_oxygens_on_Si": 0.19, "share_of_its_oxygens_on_Hf": 0.25}}, "Si_O_Si_bridges": 44, "oxygens_on_one_Si": 8, "O_O_bonds": 0}, "structure_from_the_learned_potentials": {"cell_angstrom": [10.5, 10.5, 32.0], "elements": "Si Si O O O O Si Si O Si Si Si O O Si O O O O O Si Si Si O Si Si O O Si Si O Si O O O O O Si Si O O O O O O O O O O O Si O Si O O O Si O O O Si O O O O O O O O Si Si O O O O O Hf Hf Hf O O O Hf O O O O O Hf O Hf O Hf O O O O Hf O O Hf O Hf Hf Hf O O Hf Hf O Hf O O O O O Hf O O O O O Hf Hf Hf O Hf O Hf O O O O O O Hf O O O O O Hf O Hf O O O O O O O Tc O O O O O O Tc O O O O O O O Tc O O O Tc O O Tc Tc O Tc Tc O O", "tags": "111011101000100000101010100111110001000011100110010010100101111001100101112111111212122221212121122212221112112222121112212121122211112222221121111111111111111111111111111111111111", "positions_angstrom": [[0.7, 1.235, 10.368], [8.285, 1.014, 9.034], [1.731, 5.571, 9.291], [2.651, 1.291, 7.031], [9.212, 0.286, 17.923], [4.892, 2.196, 14.77], [5.135, 9.018, 13.77], [8.625, 1.405, 5.922], [7.577, 3.28, 16.459], [2.862, 2.906, 6.962], [1.826, 6.92, 8.315], [10.411, 3.842, 5.872], [5.694, 8.282, 12.454], [6.499, 3.457, 7.195], [7.624, 4.631, 7.239], [4.256, 3.054, 6.04], [7.015, 5.874, 6.415], [8.949, 10.359, 5.499], [5.007, 6.255, 11.051], [7.37, 8.236, 5.374], [8.714, 3.87, 12.805], [3.783, 0.12, 7.069], [2.239, 4.052, 9.659], [3.461, 9.398, 6.038], [5.364, 7.837, 10.933], [7.291, 8.768, 8.58], [8.755, 1.414, 7.565], [3.311, 1.78, 12.321], [9.786, 1.242, 13.095], [7.455, 3.918, 10.029], [4.284, 7.898, 14.723], [2.324, 3.709, 16.074], [2.096, 7.242, 5.168], [6.136, 8.044, 7.69], [7.091, 1.838, 5.436], [3.102, 2.875, 17.118], [9.135, 4.276, 6.785], [0.604, 6.722, 5.656], [6.324, 7.329, 6.226], [3.176, 3.6, 8.42], [3.245, 4.244, 10.898], [0.396, 1.219, 11.963], [7.734, 2.341, 9.759], [7.843, 4.937, 8.803], [9.776, 2.42, 5.29], [6.747, 8.123, 10.046], [1.712, 8.267, 9.2], [1.421, 3.504, 6.455], [3.222, 7.095, 7.491], [8.35, 4.406, 11.325], [3.409, 7.758, 6.013], [8.639, 8.682, 7.621], [4.775, 4.652, 11.235], [4.869, 7.239, 5.504], [3.955, 8.628, 10.593], [10.0, 7.893, 5.391], [8.78, 8.806, 5.972], [1.886, 0.132, 10.177], [7.026, 10.352, 8.828], [5.864, 3.999, 10.233], [0.57, 3.272, 14.55], [2.207, 3.311, 14.441], [1.163, 2.783, 9.929], [5.224, 0.85, 6.844], [3.758, 9.966, 8.53], [8.58, 2.255, 12.754], [6.614, 9.016, 14.605], [0.204, 5.249, 5.035], [0.657, 6.54, 7.273], [2.817, 9.382, 9.688], [5.748, 2.313, 6.323], [9.757, 0.695, 9.739], [3.645, 9.798, 22.683], [6.127, 2.669, 23.296], [7.836, 2.579, 26.959], [0.788, 7.818, 21.379], [7.371, 6.108, 21.615], [4.667, 4.385, 22.816], [4.655, 7.866, 22.813], [4.772, 7.865, 18.823], [3.648, 2.386, 22.636], [2.586, 6.083, 26.953], [9.949, 7.831, 22.848], [10.277, 2.582, 26.902], [6.855, 7.976, 17.134], [7.838, 6.077, 26.954], [2.579, 9.582, 26.957], [10.231, 7.834, 24.945], [8.982, 7.831, 26.532], [3.562, 6.135, 23.156], [6.395, 9.578, 25.432], [0.85, 2.621, 23.284], [8.983, 0.828, 26.534], [0.843, 6.066, 23.296], [7.508, 4.325, 25.143], [1.439, 7.43, 14.666], [0.927, 9.553, 23.25], [3.729, 0.83, 26.532], [4.981, 0.829, 24.947], [7.51, 0.826, 25.146], [2.035, 2.817, 21.422], [4.982, 7.828, 24.945], [3.729, 7.832, 26.529], [3.732, 4.331, 26.534], [10.206, 0.786, 22.824], [3.298, 7.771, 21.279], [6.364, 0.859, 21.431], [1.146, 6.084, 25.426], [7.38, 9.472, 21.611], [3.269, 4.482, 21.347], [6.396, 6.078, 25.431], [7.509, 7.83, 25.144], [4.981, 4.329, 24.949], [10.233, 0.83, 24.946], [0.752, 4.403, 21.318], [10.278, 6.083, 26.899], [2.097, 6.125, 21.638], [2.6, 7.72, 17.03], [2.684, 2.527, 19.568], [2.259, 7.834, 25.138], [2.26, 0.833, 25.141], [3.4, 0.102, 19.937], [6.394, 2.576, 25.432], [7.244, 2.797, 21.504], [1.143, 9.583, 25.427], [8.87, 2.386, 22.675], [4.929, 0.843, 22.875], [10.273, 9.583, 26.902], [1.146, 2.582, 25.429], [2.584, 2.582, 26.958], [8.503, 4.416, 21.27], [6.092, 6.066, 23.262], [8.822, 6.067, 23.117], [6.129, 9.549, 23.313], [5.02, 9.578, 26.9], [8.982, 4.327, 26.53], [5.026, 2.578, 26.906], [5.028, 6.082, 26.905], [7.831, 9.579, 26.965], [2.26, 4.332, 25.143], [6.049, 7.86, 21.388], [9.918, 4.323, 22.803], [10.232, 4.328, 24.944], [2.098, 9.463, 21.327], [9.131, 0.282, 20.792], [1.202, 0.862, 21.409], [0.001, 2.248, 19.298], [10.476, 1.752, 14.468], [8.549, 7.799, 21.348], [5.803, 5.335, 15.902], [10.498, 7.254, 17.74], [3.379, 1.22, 18.519], [7.728, 2.245, 19.449], [3.108, 5.902, 13.372], [10.214, 4.15, 13.444], [2.432, 0.351, 17.434], [1.984, 6.245, 19.385], [4.384, 10.359, 13.695], [6.449, 7.894, 18.76], [7.655, 4.537, 13.841], [5.059, 3.929, 12.667], [9.191, 8.791, 15.753], [0.631, 3.813, 16.108], [2.872, 5.322, 15.989], [9.1, 10.265, 13.376], [7.903, 0.684, 15.758], [1.525, 7.565, 18.352], [8.478, 5.834, 16.26], [7.111, 9.375, 19.476], [8.868, 9.688, 23.02], [7.361, 4.74, 15.659], [7.132, 6.417, 19.418], [5.997, 4.378, 21.302], [9.158, 1.248, 19.285], [4.787, 2.062, 13.085], [6.102, 1.314, 12.321], [8.186, 9.798, 14.901], [2.926, 6.7, 14.817], [1.477, 9.056, 19.251], [5.003, 1.25, 18.092]]}, "structure_after_r2SCAN": {"cell_angstrom": [10.5, 10.5, 32.0], "elements": "Si Si O O O O Si Si O Si Si Si O O Si O O O O O Si Si Si O Si Si O O Si Si O Si O O O O O Si Si O O O O O O O O O O O Si O Si O O O Si O O O Si O O O O O O O O Si Si O O O O O Hf Hf Hf O O O Hf O O O O O Hf O Hf O Hf O O O O Hf O O Hf O Hf Hf Hf O O Hf Hf O Hf O O O O O Hf O O O O O Hf Hf Hf O Hf O Hf O O O O O O Hf O O O O O Hf O Hf O O O O O O O Tc O O O O O O Tc O O O O O O O Tc O O O Tc O O Tc Tc O Tc Tc O O", "tags": "111011101000100000101010100111110001000011100110010010100101111001100101112111111212122221212121122212221112112222121112212121122211112222221121111111111111111111111111111111111111", "positions_angstrom": [[0.683, 1.294, 10.407], [8.253, 1.056, 9.041], [1.73, 5.582, 9.282], [2.651, 1.291, 7.031], [9.318, 2.25, 17.726], [5.246, 2.73, 14.916], [5.594, 9.438, 13.78], [8.625, 1.405, 5.922], [7.467, 4.211, 16.504], [2.862, 2.906, 6.962], [1.826, 6.92, 8.315], [10.411, 3.842, 5.872], [5.778, 8.532, 12.459], [6.499, 3.457, 7.195], [7.624, 4.631, 7.239], [4.256, 3.054, 6.04], [7.015, 5.874, 6.415], [8.949, 10.359, 5.499], [4.936, 6.459, 11.097], [7.37, 8.236, 5.374], [8.798, 4.109, 12.819], [3.783, 0.12, 7.069], [2.26, 4.08, 9.666], [3.461, 9.398, 6.038], [5.369, 8.011, 10.977], [7.291, 8.768, 8.58], [8.755, 1.414, 7.565], [3.39, 2.046, 12.72], [10.116, 1.585, 13.311], [7.444, 3.959, 10.056], [4.591, 8.578, 14.833], [2.315, 4.839, 16.013], [2.096, 7.242, 5.168], [6.136, 8.044, 7.69], [7.091, 1.838, 5.436], [3.285, 4.305, 17.107], [9.135, 4.276, 6.785], [0.604, 6.722, 5.656], [6.324, 7.329, 6.226], [3.176, 3.6, 8.42], [3.274, 4.333, 10.885], [0.456, 1.278, 12.013], [7.631, 2.379, 9.717], [7.843, 4.937, 8.803], [9.776, 2.42, 5.29], [6.749, 8.17, 10.055], [1.743, 8.268, 9.215], [1.421, 3.504, 6.455], [3.222, 7.095, 7.491], [8.434, 4.413, 11.282], [3.409, 7.758, 6.013], [8.639, 8.682, 7.621], [4.752, 4.863, 11.291], [4.869, 7.239, 5.504], [3.956, 8.813, 10.678], [10.0, 7.893, 5.391], [8.78, 8.806, 5.972], [1.846, 0.173, 10.161], [7.026, 10.352, 8.828], [5.887, 4.187, 10.357], [0.766, 3.936, 14.483], [2.356, 4.354, 14.411], [1.178, 2.831, 9.968], [5.224, 0.85, 6.844], [3.758, 9.966, 8.53], [8.822, 2.504, 13.024], [7.144, 9.227, 14.459], [0.204, 5.249, 5.035], [0.657, 6.54, 7.273], [2.802, 9.433, 9.7], [5.748, 2.313, 6.323], [9.719, 0.802, 9.796], [4.036, 11.574, 22.733], [6.528, 4.442, 23.33], [8.224, 4.365, 26.999], [1.176, 9.566, 21.407], [7.761, 7.893, 21.652], [5.067, 6.143, 22.864], [5.058, 9.641, 22.865], [4.967, 9.587, 18.976], [4.043, 4.124, 22.665], [2.974, 7.869, 26.992], [10.334, 9.62, 22.865], [10.665, 4.367, 26.942], [6.857, 9.698, 17.082], [8.226, 7.863, 26.994], [2.967, 11.368, 26.996], [10.619, 9.62, 24.985], [9.37, 9.616, 26.571], [3.972, 7.894, 23.224], [6.783, 11.364, 25.471], [1.25, 4.395, 23.32], [9.371, 2.614, 26.574], [1.222, 7.838, 23.344], [7.896, 6.111, 25.182], [1.682, 8.953, 14.649], [1.316, 11.324, 23.288], [4.117, 2.616, 26.572], [5.369, 2.614, 24.987], [7.898, 2.612, 25.186], [2.432, 4.566, 21.452], [5.37, 9.614, 24.985], [4.117, 9.617, 26.569], [4.12, 6.116, 26.573], [10.613, 2.57, 22.87], [3.683, 9.533, 21.376], [6.768, 2.639, 21.448], [1.534, 7.869, 25.466], [7.756, 11.252, 21.588], [3.658, 6.22, 21.43], [6.784, 7.863, 25.47], [7.897, 9.616, 25.184], [5.369, 6.115, 24.988], [10.621, 2.616, 24.986], [1.146, 6.156, 21.36], [10.666, 7.868, 26.939], [2.51, 7.874, 21.729], [2.962, 8.98, 16.961], [3.068, 4.206, 19.604], [2.647, 9.62, 25.177], [2.648, 2.619, 25.18], [3.763, 1.792, 20.038], [6.782, 4.362, 25.472], [7.635, 4.586, 21.534], [1.531, 11.369, 25.466], [9.276, 4.138, 22.661], [5.335, 2.607, 22.909], [10.661, 11.369, 26.941], [1.534, 4.368, 25.468], [2.972, 4.368, 26.997], [8.892, 6.205, 21.318], [6.495, 7.862, 23.301], [9.213, 7.863, 23.139], [6.541, 11.325, 23.334], [5.408, 11.364, 26.939], [9.37, 6.113, 26.569], [5.414, 4.364, 26.945], [5.416, 7.868, 26.945], [8.219, 11.365, 27.004], [2.648, 6.118, 25.182], [6.422, 9.641, 21.403], [10.316, 6.102, 22.834], [10.62, 6.114, 24.983], [2.499, 11.213, 21.364], [9.46, 2.001, 20.606], [1.542, 2.614, 21.417], [0.336, 4.0, 19.167], [10.999, 2.335, 14.425], [8.928, 9.579, 21.349], [5.584, 5.893, 15.442], [10.943, 8.586, 18.015], [3.709, 2.849, 18.558], [8.073, 4.118, 19.482], [2.936, 7.037, 13.389], [10.27, 4.612, 13.364], [2.822, 1.844, 17.544], [2.582, 7.826, 19.528], [5.098, 10.889, 13.781], [6.628, 9.632, 18.772], [7.679, 4.848, 13.746], [4.948, 4.327, 12.794], [9.348, 9.689, 16.467], [0.663, 4.516, 16.028], [2.5, 6.526, 15.981], [9.504, 10.674, 13.93], [7.7, 1.275, 15.714], [2.017, 9.015, 18.402], [8.15, 6.747, 15.873], [7.358, 11.089, 19.427], [9.261, 11.502, 22.964], [7.206, 5.438, 15.427], [7.386, 8.198, 19.409], [6.386, 6.164, 21.349], [9.444, 3.068, 19.188], [4.946, 2.465, 13.26], [6.25, 2.066, 12.233], [8.349, 10.297, 15.279], [2.93, 7.858, 14.833], [2.017, 10.56, 19.189], [5.33, 2.906, 18.147]]}, "run_times": ["melt and quench of 2 cells with the learned potential PET-MAD, 64 runs (180 atoms): 2,883 to 8,793 s each on 4 vCPUs (AMD EPYC, Intel Xeon).", "r²SCAN relaxation, 114 runs (180 atoms): 167 to 1,161 s each on 16 vCPUs (AMD EPYC, Intel Xeon).", "HSE06 single point, 4 runs (180 atoms): 916 to 1,909 s each on 16 vCPUs (AMD EPYC, Intel Xeon).", "r²SCAN relaxation (180 atoms): 895 s on 16 vCPUs (AMD EPYC)."]}